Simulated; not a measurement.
{"formula": "CaBi2O4", "space_group": "C2/m", "property": "electronic permittivity and Born charges", "method": {"name": "HSE06 perturbation theory, with the ions held, on the structure from r²SCAN+rVV10", "program": "dft", "known_error": "In our tests of HSE06 on 19 crystals without moments, the electronic permittivity was typically 2% from the measured one, and at worst 35% too low."}, "notes": ["The indices and the reflectance, at normal incidence, hold well below the gap and above the vibrations, and the polarisability is by Clausius and Mossotti's relation. A single permittivity is a mean over directions, and the single index and the reflectance follow from the mean electronic permittivity. The principal indices are listed lowest first, and the birefringence is their spread.", "Tensors have x along a and y in the plane of a and b, and a Born tensor is that of the atom at its site's listed position, with a row for each direction of the field. An element's sites are numbered in the structure's order.", "The structure's stability wasn't tested in HSE06.", "The values leave out spin–orbit coupling.", "The remaining notes are on the crystal's structure and ground state.", "Without spin–orbit coupling, a wide gap in r²SCAN+rVV10 of an oxide of Bi is typically within about 10% of the measured edge of absorption."], "values": {"electronic_permittivity": 4.45, "refractive_index": 2.11, "principal_refractive_indices": [1.896, 2.19, 2.224], "birefringence": 0.329, "reflectance_below_the_gap": 0.127, "electronic_polarisability_Å3_per_formula_unit": 15.1, "electronic_permittivity_tensor": [[3.78, 0, -0.44], [0, 4.95, 0], [-0.44, 0, 4.61]], "born_charges_e": [{"site": "Ca", "mean": 2.46, "tensor": [[3.35, 0, 0.44], [0, 2.3, 0], [0.47, 0, 1.74]]}, {"site": "Bi", "mean": 3.86, "tensor": [[2.23, 0, -1.11], [0, 4.87, 0], [-1.0, 0, 4.49]]}, {"site": "O1", "mean": -2.63, "tensor": [[-1.87, 0, 0.43], [0, -3.44, 0], [0.89, 0, -2.58]]}, {"site": "O2", "mean": -2.47, "tensor": [[-2.03, 0, 0.46], [0, -2.58, 0], [-0.13, 0, -2.78]]}]}, "structure": {"cell": {"a": 11.121, "b": 3.51, "c": 6.598, "beta": 113.29}, "sites": [["Ca", "2a", 0, 0, 0], ["Bi", "4i", 0.2093, 0, 0.726], ["O", "4i", 0.1849, 0, 0.3251], ["O", "4i", 0.3677, 0, 0.0448]], "relaxed_in": "r²SCAN+rVV10", "starting_structure": "a calculated one from the Materials Project"}, "ground_state": {"method": "r²SCAN+rVV10", "program": "dft", "energy_above_hull_meV_per_atom": 24, "magnetic_order": "none"}, "notes_on_the_results": {"notes": ["The remaining notes are on the crystal's structure and ground state.", "The crystal's relaxation began in space group C2/m with 14 atoms in the primitive cell, and ended within 0.03 Å of a smaller cell in that group.", "The crystal lies 24 meV per atom above another structure of this formula, one from the Materials Project in space group C2/c."]}, "run_times": {"this_property": ["HSE06 single point (7 atoms, 36 k-points): 8 s on 16 vCPUs (AMD EPYC).", "HSE06 DFPT permittivity and Born charges with their ground state (7 atoms, 36 k-points, further k-points of its own for the field's response): 28 s on 16 vCPUs (AMD EPYC).", "Together these used 9.6 vCPU-minutes."]}}